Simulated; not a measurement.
{"formula": "ZrFe4Ga", "space_group": "F-43m", "property": "optical response and colour of a metal", "method": {"name": "r²SCAN", "program": "dft", "known_error": "In our tests on 21 metals, its reflectance near 633 nm missed the measured one by 4 percentage points in the median, but by 19 to 28 in copper, TiN and AuAl₂, and in an earlier test by 38 in VN."}, "notes": ["The spectrum is that of independent particles, without local fields or spin–orbit coupling. The free electrons' damping isn't calculated, but taken as 0.1 eV. The transitions between bands are smeared by 0.1 eV, and their lifetimes, which would smooth peaks and dips, are left out.", "A reflectance is a flat surface's at normal incidence, and the colour is that of its mirror reflection in daylight. They and ε are means over polarisations. The film is free-standing and has that mean ε, and the sunlight is AM1.5G. The sphere is far smaller than the wavelength, and a value for a range is a mean over photon energy. The dip is the lowest clear local minimum from 390 to 750 nm, and its place is only rough.", "These are the figures of the magnetic order that is given, and can change much with that order. The plasma energy and colour can be far off if the moments are false.", "The lowest plasmon is taken as the first energy at which ε₁ rises through zero with an ε₂ under 2, or under 5 if that zero is sharp. The strongest peak of energy loss can lie far higher. Over 8 eV ε₁ often grazes zero, so the plasmon can be many eV wide, and another zero could have counted. Its energy hasn't been tested against measurement.", "The remaining notes are on the crystal's structure and ground state.", "r²SCAN puts the magnetic metals Cr, Fe and Co too low in energy beside many of their compounds, so one that has been made can seem unstable, most of all where that element is among its competing phases.", "r²SCAN can give a metal moments that are too large, or that the real one lacks, and can choose the wrong order."], "values": {"unscreened_plasma_energy_of_free_electrons_eV": 3.25, "lowest_plasmon_eV": 16.2, "interband_onset_eV": null, "reflectance_percent": {"450 nm": 49, "550 nm": 57, "633 nm": 55, "650 nm": 54}, "permittivity_at_633_nm": {"ε1": 3.3, "ε2": 25}, "dip_in_reflectance": {"wavelength_nm": 440, "reflectance_percent": 48}, "interband_ε2": {"0.5 eV": 87, "0.75 eV": 79, "1 eV": 45, "1.25 eV": 27, "1.5 eV": 30, "2 eV": 25, "3 eV": 17, "5 eV": 10}, "colour_CIELAB": {"L*": 80, "a*": 0, "b*": 5, "C*": 6}, "sunlight_absorbed_by_an_opaque_piece_percent": 40, "daylight_through_a_10_nm_film_percent": 21, "absorption_of_a_small_sphere_in_water_um2_per_um3": {"400 to 700 nm": 14, "700 to 1350 nm": 4.9}, "mean_interband_ε2_from_800_to_2500_nm": 52}, "structure": {"cell": {"a": 6.908}, "sites": [["Zr", "4a", 0, 0, 0], ["Fe", "16e", 0.6253, 0.6253, 0.6253], ["Ga", "4c", 0.25, 0.25, 0.25]], "relaxed_in": "r²SCAN", "starting_structure": "a calculated one from the Alexandria database"}, "ground_state": {"method": "r²SCAN", "program": "dft", "energy_above_hull_meV_per_atom": 115, "magnetic_order": "ferrimagnetic"}, "notes_on_the_results": {"notes": ["The mean ε₁ first rises through zero at 0.36 eV, but with an ε₂ of 100 that is too damped to count as a plasmon. The lowest zero that is sharp, or has little loss, is the plasmon at 16.20 eV.", "The mean ε₂ of the transitions between bands is already over 1 at 0.3 eV, the lowest energy that is looked at, so no onset is given. A clear window, in which it stays under 1 just above the plasmon, is looked for only where the plasmon lies under 5 eV.", "The absorption of a small sphere of it in water has no strong, clear peak between 0.5 and 5 eV, but rises to 54 μm² per μm³ by 5 eV. The sphere's plasmon needs ε₁ near −3.5 and a small ε₂."]}, "run_times": {"this_property": ["r²SCAN single point with independent-particle optics (6 atoms, 10×10×10 k-mesh, 101 bands, k·p interpolation between the k-points, spin-polarised): 74 s on 4 vCPUs (AMD EPYC)."]}}